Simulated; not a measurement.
{"formula": "Ba2Pd3AgIn4", "space_group": "P-4m2", "property": "surface energy and work function", "of": {"face": "(0 0 1)", "terminations": ["Pd, with 2 In at 1.26 Å beneath it as cut", "Ba, with In at 1.25 Å beneath it as cut"]}, "method": {"name": "r²SCAN on a slab", "program": "dft", "known_error": "In our r²SCAN tests, work functions were 0.2 eV too low on average and up to 0.7 (37 faces of 16 crystals), and five elements' mean surface energies within 21% of measurement; compounds' are untested."}, "notes": ["The surface stress is rough: in our test on one face of a metal, it went from 0.8 to 1.9 N/m with the mesh and the thickness.", "The cut breaks 16.7 Ba–In (3.66 Å), 16.7 Ba–Pd (3.76 Å) and 4.2 Pd–In (2.71 Å) bonds per nm², for the two new faces together.", "The slab's two sides differ, so its energy and stress are their means, and any pair of numbers is in the order of the terminations.", "The slab is bare and stoichiometric. A learned potential (PET-OMat) chose its cut and starting positions, from which r²SCAN relaxed it, with its middle held. A reconstruction may have been missed, and no other thickness was tried."], "structure": {"cell": {"a": 4.899, "c": 10.514}, "sites": [["Ba", "2g", 0, 0.5, 0.2414], ["Pd", "1a", 0, 0, 0], ["Pd", "2g", 0, 0.5, 0.6203], ["Ag", "1b", 0.5, 0.5, 0], ["In", "1c", 0.5, 0.5, 0.5], ["In", "1d", 0, 0, 0.5], ["In", "2g", 0, 0.5, 0.8777]], "relaxed_in": "r²SCAN", "starting_structure": "a calculated one from the Alexandria database", "slab": {"atoms": 10, "thickness_A": 10.5, "surface_cell": {"a": 4.9, "b": 4.9, "gamma": 90.0}}}, "values": {"mean_surface_energy_J_per_m2": 0.82, "work_function_eV": [4.18, 1.84], "mean_tensile_surface_stress_averaged_over_directions_N_per_m": -0.6, "outer_atoms_move_out_from_slab_middle_A": [{"Pd": -0.34}, {"Ba": -0.19}]}, "ground_state": {"method": "r²SCAN", "program": "dft", "energy_above_hull_meV_per_atom": 28, "magnetic_order": "none"}, "notes_on_the_results": {"notes": ["Another cut of this face gives 0.83 J/m², as the mean of its two sides."]}, "run_times": {"this_property": ["The learned potential PET-OMat, first guess at the structure, which DFT may not use (10 atoms): 9 s on 4 vCPUs (AMD EPYC).", "The learned potential PET-OMat, screening and relaxations of candidate slabs, 3 runs (at most 112 atoms): from 33 s (1 face) to 5.8 min (12 faces) on 16 vCPUs (AMD EPYC), summing to 6.9 min.", "r²SCAN relaxation in a fixed cell, 4 runs (cell with vacuum): from 18 s (10 atoms, 64 k-points, 4 steps) to 3.6 min (40 atoms, 18 k-points, 4 steps) on 16 vCPUs (Intel Xeon), summing to 6.4 min.", "r²SCAN single point, 7 runs: from 34 s (10 atoms, 1,008 k-points) to 3.0 min (30 atoms, 72 k-points, cell with vacuum) on 16 vCPUs, summing to 9.1 min.", "r²SCAN single point (10 atoms, 144 k-points, cell with vacuum): 76 s on 4 vCPUs (Intel Xeon).", "Together these used 6.1 vCPU-hours.", "These runs were for 4 cuts of its faces together."]}}